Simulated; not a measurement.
{"formula": "CaHfSi2O7", "space_group": "C2", "property": "surface energy and band edges", "of": {"face": "(0 1 0)", "terminations": ["Ca, with 2 O at 0.46 Å beneath it as cut", "Hf, with 2 O at 0.32 Å beneath it as cut"]}, "method": {"name": "r²SCAN on a slab", "program": "dft"}, "notes": ["The slab's two sides differ, so its energy and stress are their means, and any pair of numbers is in the order of the terminations.", "The slab is bare and stoichiometric. A learned potential (PET-OMat) chose its cut.", "The values leave out spin–orbit coupling.", "The remaining notes are on the crystal's structure and ground state.", "The gap in r²SCAN is typically 20 to 30% too narrow, by our tests."], "caution": "Some of these results are doubtful; see the notes after them.", "values": {"mean_surface_energy_J_per_m2": null, "ionisation_energy_eV": null, "electron_affinity_eV": null}, "structure": {"cell": {"a": 6.847, "b": 8.626, "c": 4.679, "beta": 101.55}, "sites": [["Ca", "2a", 0, 0, 0], ["Hf", "2a", 0, 0.6081, 0], ["Si", "4c", 0.2127, 0.2841, 0.4188], ["O", "2b", 0, 0.2288, 0.5], ["O", "4c", 0.1249, 0.7915, 0.2793], ["O", "4c", 0.1874, 0.4464, 0.2377], ["O", "4c", 0.2336, 0.6452, 0.7883]], "relaxed_in": "r²SCAN", "starting_structure": "a calculated one from the Open Quantum Materials Database", "slab": {"atoms": 55, "thickness_A": 21.6, "surface_cell": {"a": 4.68, "b": 6.85, "gamma": 78.5}}}, "ground_state": {"method": "r²SCAN", "program": "dft", "energy_above_hull_meV_per_atom": 1, "magnetic_order": "none"}, "notes_on_the_results": {"notes": ["As cut, the slab has an electric field inside, from a polar cut or from charge that passes between its sides, and it wasn't relaxed. Another termination of this face needn't have one. Such a field tilts a slab's levels, and makes its energy depend on its thickness. So its figures are unreliable, and none is given as a value.", "The cut breaks 6.4 Ca–O (2.27 Å) and 6.4 Hf–O (2.06 Å) bonds per nm², besides 6.4 Ca–O (3.06 Å) contacts, for the two new faces together."], "on_the_method": {"known_error": "None applies, since it gives no value."}}, "run_times": {"this_property": ["The learned potential PET-OMat, first guess at the structure, which DFT may not use (11 atoms): 12 s on 4 vCPUs (AMD EPYC).", "The learned potential PET-OMat, screening and relaxations of candidate slabs, 6 runs (at most 128 atoms): from 1.7 min (1 face) to 13 min (13 faces) on 16 vCPUs (AMD EPYC), summing to 26 min.", "r²SCAN single point, 20 runs: from 18 s (66 atoms, 4 k-points, cell with vacuum) to 5.7 min (110 atoms, 40 k-points, cell with vacuum) on 16 vCPUs (AMD EPYC), summing to 27 min.", "r²SCAN single point, 6 runs: from 10 s (11 atoms, 90 k-points) to 28 s (22 atoms, 60 k-points) on 4 vCPUs (AMD EPYC), summing to 99 s.", "r²SCAN relaxation in a fixed cell, 4 runs (6 k-points, cell with vacuum): from 40 s (66 atoms, 7 steps) to 1.8 min (110 atoms, 9 steps) on 16 vCPUs (AMD EPYC), summing to 5.2 min.", "r²SCAN single point with band energies, 2 runs (110 atoms, cell with vacuum): 1.9 min (9 k-points, bands at 16 k-points) and 2.5 min (6 k-points, bands at 17 k-points) on 16 vCPUs (AMD EPYC).", "r²SCAN single point with band energies, 2 runs (11 atoms, bands at 1 k-point): 8 s (48 k-points) and 8 s (54 k-points) on 4 vCPUs (AMD EPYC).", "HSE06 single point with band energies (11 atoms, 48 k-points, bands at 2 k-points): 14 s on 16 vCPUs (AMD EPYC).", "HSE06 single point (66 atoms, 4 k-points, cell with vacuum): 68 s on 16 vCPUs (AMD EPYC).", "Together these used 17 vCPU-hours.", "These runs were for 6 cuts of its faces together."]}}